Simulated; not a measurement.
{"formula": "LiPaSb2S6", "space_group": "R3", "property": "Mössbauer parameters", "of": {"nucleus": "121Sb"}, "method": {"name": "r²SCAN+rVV10", "program": "dft", "known_error": "In our tests its isomer shifts missed 16 measured ones by 0.5 mm/s on average, and its quadrupole couplings missed 83 measured ones of various elements, three of them Sb's, by 10% in the median."}, "notes": ["The parameters are for atoms at rest. Velocities are for the γ ray of 37.13 keV. The coupling is eQVzz, for the ground level's tabulated quadrupole moment Q of −543 mb (Stone, IAEA, INDC(NDS)-0833, 2021). A site's number counts its element's sites in the structure's order.", "The isomer shift is against InSb, from the density at the nucleus by a straight line that is fitted to the measured shifts of 16 sites. In our tests that line put InSb itself at +0.47 mm/s, and not at zero. How well it ranks similar crystals hasn't been tested.", "Spin–orbit coupling is left out, which can move the gradients at and beside Pa and Sb. In our tests it moved some heavy elements' by next to nothing, and Bi's in Bi₂Se₃ by over half.", "The remaining notes are on the crystal's structure and ground state.", "Few compounds of Pa have been made, so a missing competing phase is likelier than usual.", "The gap in r²SCAN+rVV10 is typically 20 to 30% too narrow, by our tests.", "With spin–orbit coupling a gap in r²SCAN+rVV10 is usually too narrow, so it needn't be nearer the real one than the gap without."], "values": {"sites": {"Sb1": {"isomer_shift_mm_per_s": -6.59, "quadrupole_coupling_mm_per_s": 6.63, "Vzz_1e21_V_per_m2": -15.1, "asymmetry": 0, "Vzz_axis": "along c"}, "Sb2": {"isomer_shift_mm_per_s": -7.19, "quadrupole_coupling_mm_per_s": 5.24, "Vzz_1e21_V_per_m2": -12.0, "asymmetry": 0, "Vzz_axis": "along c"}}, "mean_isomer_shift_mm_per_s": -6.89}, "structure": {"cell": {"a": 6.932, "c": 18.166}, "sites": [["Li", "3a", 0, 0, 0], ["Pa", "3a", 0, 0, 0.4886], ["Sb", "3a", 0, 0, 0.3044], ["Sb", "3a", 0, 0, 0.8101], ["S", "9b", 0.0583, 0.6957, 0.0589], ["S", "9b", 0.0634, 0.3535, 0.5623]], "relaxed_in": "r²SCAN+rVV10", "starting_structure": "a calculated one from the Alexandria database"}, "ground_state": {"method": "r²SCAN+rVV10", "program": "dft", "energy_above_hull_meV_per_atom": 71, "magnetic_order": "none"}, "notes_on_the_results": {"notes": ["By Löwdin's projections, Sb1's valence shell holds 1.85 s and 2.27 p electrons, of which the p orbital along the axis of Vzz holds 0.83 electrons, and the two across it 0.72 each on average; Sb2's valence shell holds 1.88 s and 2.25 p electrons, of which the p orbital along the axis of Vzz holds 0.83 electrons, and the two across it 0.71 each on average. These counts move charge from anions to cations, so they compare only between sites with like neighbours, and to about 0.03 electron. In our tests an imbalance of under 0.2 electron followed the gradient poorly. In a few test crystals an s electron was worth about −19 mm/s of shift, and a p electron +1."]}, "run_times": {"this_property": ["r²SCAN+rVV10 single point with electric field gradients (10 atoms, 162 k-points): 45 s on 4 vCPUs (Intel Xeon).", "r²SCAN+rVV10 single point (10 atoms, 162 k-points): 68 s on 4 vCPUs (Intel Xeon).", "Together these used 7.5 vCPU-minutes."]}}